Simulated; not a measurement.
{"formula": "ScAl", "space_group": "P4/mmm", "property": "a calculation that gave no result", "of": {"calculation": "magnetocrystalline anisotropy", "settings": {"functional": "r2SCAN", "self-consistent": false}}, "method": {"name": "magnetocrystalline anisotropy, for the crystal as relaxed in r²SCAN", "program": "dft"}, "caution": "The crystal's structure or ground state is in some doubt; see the notes after the results.", "structure": {"cell": {"a": 3.058, "c": 4.14}, "sites": [["Sc", "1a", 0, 0, 0], ["Al", "1d", 0.5, 0.5, 0.5]], "relaxed_in": "r²SCAN", "starting_structure": "a guess, made by putting other elements into another crystal's structure, and relaxing or resizing it with learned potentials"}, "ground_state": {"method": "r²SCAN", "program": "dft", "energy_above_hull_meV_per_atom": 6, "magnetic_order": "antiferromagnetic"}, "notes_on_the_results": {"notes": ["The anisotropy is not settled, since the spins' response to spin–orbit coupling could not be solved.", "The remaining notes are on the crystal's structure and ground state.", "The crystal lies 6 meV per atom above another structure of this formula, one from OQMD in space group Pbam.", "DFT often gives a metal weak moments that the real one lacks, so this one's may not be real."]}, "run_times": {"this_calculation": ["r²SCAN single point with force-theorem magnetic anisotropy, stopped by an error (4 atoms, 486 k-points, spin-polarised): 8 s on 16 vCPUs (AMD EPYC)."]}}